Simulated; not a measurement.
{"formula": "HgZnS2", "space_group": "I-42d", "property": "Bader charges", "method": {"name": "r²SCAN, with Bader's analysis of the density", "program": "our DFT code", "known_error": "In our tests on over 100 crystals, our DFT code's and VASP's mean charges of an element differed by 0.01 e in the median, and by about 0.3 e at most, in perchlorates, where our DFT code's match a calculation with all the electrons."}, "notes": ["A Bader charge is not an oxidation state: in a salt it's usually smaller, and in an alloy it also counts how the atoms share the space.", "Our own script averages the atoms' charges, and gives any maximum of the density on a bond between two like atoms of a non-metal or metalloid to those atoms.", "The values leave out spin–orbit coupling."], "caution": "The crystal's structure or ground state is in some doubt; see the notes after the results.", "structure": {"cell": {"a": 5.684, "c": 11.142}, "sites": [["Hg", "4a", 0, 0, 0], ["Zn", "4b", 0, 0, 0.5], ["S", "8d", 0.2844, 0.25, 0.125]], "relaxed_in": "r²SCAN", "starting_structure": "a calculated one from the Alexandria database"}, "values": {"mean_charges_e": {"Hg": 0.6, "Zn": 0.97, "S": -0.78}, "mean_basin_volumes_Å3": {"Hg": 24.5, "Zn": 13.3, "S": 26.1}}, "ground_state": {"method": "r²SCAN", "program": "our DFT code", "energy_above_hull_meV_per_atom": 22, "magnetic_order": "none"}, "notes_on_the_results": {"notes": ["The remaining notes are on the crystal's structure and ground state.", "Without spin–orbit coupling, a narrow gap in r²SCAN of a compound of Sb, Te, Hg or Tl can be too wide as well as too narrow."]}, "run_times": {"this_property": ["Our DFT code, r²SCAN single point with Bader charges (8 atoms, 200 k-points): 12 s on 4 vCPUs (AMD EPYC)."]}}